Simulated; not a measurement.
{"formula": "Cr3GaN", "space_group": "P-4m2", "property": "pair of antisites", "of": {"defect": "Cr and Ga on each other's sites", "charge": 0}, "method": {"name": "r²SCAN supercell, relaxed in a fixed cell", "program": "dft", "known_error": "It wasn't checked against measurement; in our tests larger cells changed it by up to 0.52 eV, and may change it by more where the two atoms aren't neighbours or leave their sites."}, "notes": ["Two nearby atoms of unlike elements, from among Cr and Ga, were exchanged in an antiferromagnetic supercell of 80 atoms that repeats every 11.2 Å, and all atoms were relaxed in the fixed cell.", "An element's sites are numbered in the order in which the structure lists them.", "The remaining notes are on the crystal's structure and ground state.", "A non-collinear magnetic order, of which none was calculated, may be lower.", "r²SCAN can give a metal moments that are too large, or that the real one lacks, and can choose the wrong order."], "structure": {"cell": {"a": 3.977, "c": 3.963}, "sites": [["Cr", "1a", 0, 0, 0], ["Cr", "2g", 0, 0.5, 0.4449], ["Ga", "1b", 0.5, 0.5, 0], ["N", "1d", 0, 0, 0.5]], "relaxed_in": "r²SCAN", "starting_structure": "a calculated one from the Materials Project"}, "values": {"energy_to_exchange_two_nearby_atoms_eV": 2.32}, "ground_state": {"method": "r²SCAN", "program": "dft", "energy_above_hull_meV_per_atom": 45, "magnetic_order": "antiferromagnetic"}, "notes_on_the_results": {"notes": ["The cheapest pair is Cr2–Ga (2.66 Å), whose exchange takes 2.32 eV.", "The mean distance to the atoms that were nearest to each site goes from 2.00 to 2.12 Å with Ga on Cr2's site (2 N) and from 2.81 to 2.81 Å with Cr on Ga's site (1 Ga and 11 Cr, which end at 2.64 to 2.93 Å).", "The exchanged atoms' moments: Cr +3.3 μB, against +2.4 on its own site. Each is counted in a sphere whose size follows the atom's shortest bond, so part of a change can come from that. It has a net moment of 0.40 μB.", "A learned potential (PET-OMat) finds the crystal itself ready to distort, which may be its own error, so DFT started from the undistorted crystal. Other minima weren't looked for, and one may be lower. Also relaxed: Cr2–Ga (2.97 Å), 0.09 eV higher; Cr1–Ga (2.81 Å), 0.35 eV higher. Part of that comparison is only on the relaxation's coarser k-points.", "The remaining notes are on the crystal's structure and ground state.", "The crystal's relaxation began in space group Pm-3m with 5 atoms in the primitive cell, and didn't keep that symmetry."]}, "run_times": {"this_property": ["The learned potential PET-OMat, relaxations of a supercell with an antisite pair (80 atoms, 3 defect positions): 65 s on 16 vCPUs (AMD EPYC).", "r²SCAN relaxation in a fixed cell, 4 runs (80 atoms, 16 k-points, spin-polarised): from 1.8 min (7 steps) to 4.1 min (8 steps) on 16 vCPUs, summing to 13 min.", "r²SCAN single point, 5 runs (80 atoms, spin-polarised): from 50 s (16 k-points) to 13 min (5×5×5 k-mesh) on 16 vCPUs, summing to 25 min.", "r²SCAN single point, 2 runs (10 atoms, spin-polarised): 13 s (128 k-points) and 36 s (1,000 k-points) on 4 vCPUs (Intel Xeon 6975P-C).", "Together these used 10 vCPU-hours.", "Its runs, timed or not, include those on the perfect crystal."]}}